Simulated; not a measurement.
{"formula": "Cs2PoO3", "space_group": "P-3", "property": "spin–orbit splittings at the band edges", "method": {"name": "r²SCAN with spin–orbit coupling", "program": "dft", "known_error": "In our tests on 11 semiconductors with no atom heavier than tellurium, r²SCAN's split-off energies were typically 5% under the measured ones (in Carrier and Wei, arXiv:cond-mat/0403409), while its gaps are usually too narrow, and its spin splittings have had only one test against measurement (Sakano et al., arXiv:1205.3005)."}, "notes": ["The bands, and so the gap, were made self-consistent with spin–orbit coupling, with no atom moved.", "The crystal has an inversion, which with time reversal keeps every level twofold, so no band's spins are split.", "Coordinates of k are in the reciprocal axes of the conventional cell.", "The remaining notes are on the crystal's structure and ground state.", "Nearly all the compounds of Po from which the hull is built are copies of like elements' compounds, so a missing competing phase is likelier than usual."], "caution": "The crystal's structure or ground state is in some doubt; see the notes after the results.", "structure": {"cell": {"a": 6.814, "c": 7.714}, "sites": [["Cs", "1a", 0, 0, 0], ["Cs", "1b", 0, 0, 0.5], ["Cs", "2d", "1/3", "2/3", 0.1148], ["Po", "2d", "1/3", "2/3", 0.6329], ["O", "6g", 0.1087, 0.3897, 0.7541]], "relaxed_in": "r²SCAN+rVV10", "starting_structure": "a guess, made by putting other elements into another crystal's structure, with its cell estimated from like compounds, by learned potentials and a fit to DFT's volumes"}, "values": {"r²SCAN_gap_without_the_coupling_eV": 3.69, "r²SCAN_gap_with_the_coupling_eV": 3.61, "valence_top_at": "A", "conduction_bottom_at": "near k = (0.33, 0.33, 0.3)", "valence_spin_splitting_meV": 0, "valence_spin_splitting_coefficient_α_eV_Å": 0, "conduction_spin_splitting_meV": 0, "conduction_spin_splitting_coefficient_α_eV_Å": 0}, "ground_state": {"method": "r²SCAN+rVV10", "program": "dft", "energy_above_hull_meV_per_atom": 0, "magnetic_order": "none"}, "notes_on_the_results": {"notes": ["Without the coupling, neither edge is a threefold level that lies clear of the other bands, so no split-off energy is given.", "The remaining notes are on the crystal's structure and ground state.", "Spin–orbit coupling narrows the gap in r²SCAN+rVV10 little, if at all. In our tests on such compounds of Pb, Bi or Po, that gap was typically 20 to 30% narrower than HSE06's, which may itself be too wide."]}, "run_times": {"this_property": ["r²SCAN single point, 2 runs (12 atoms): 8 s (36 k-points) and 34 s (150 k-points) on 4 vCPUs (Intel Xeon).", "r²SCAN single point with band energies, 3 runs (12 atoms, 36 k-points): from 20 s (bands at 7 k-points) to 33 s (bands at 32 k-points) on 4 vCPUs (Intel Xeon), summing to 85 s.", "r²SCAN+SOC single point with band energies (12 atoms, 36 k-points, with a search for the band edges over many further k-points): 3.5 min on 16 vCPUs (Intel Xeon).", "Together these used 65 vCPU-minutes."]}}